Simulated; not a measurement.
{"formula": "CaGe2", "space_group": "R-3m", "property": "surface energy and work function", "of": {"face": "(0 0 0 1)", "termination": "half a plane of Ca, with Ge at 2.07 Å beneath it as cut"}, "method": {"name": "r²SCAN on a slab", "program": "dft", "known_error": "In our r²SCAN tests, work functions were 0.2 eV too low on average and up to 0.7 (37 faces of 16 crystals), and five elements' mean surface energies within 21% of measurement; compounds' are untested."}, "notes": ["The surface stress is rough: in our test on one face of a metal, it went from 0.8 to 1.9 N/m with the mesh and the thickness.", "The cut leaves half of one plane on each side, and a face that ends in a whole plane can have very different values.", "The cut breaks 29.2 Ca–Ge (3.09 to 3.17 Å) bonds per nm², for the two new faces together.", "The slab is bare and stoichiometric. A learned potential (PET-OMat) chose its cut and starting positions, from which r²SCAN relaxed it. A reconstruction may have been missed, and no other thickness was tried."], "caution": "Some of these results are doubtful; see the notes after them.", "values": {"surface_energy_J_per_m2": 1.12, "work_function_eV": null, "tensile_surface_stress_averaged_over_directions_N_per_m": 0.2, "outer_atoms_move_out_from_slab_middle_A": {"Ca": -0.24}}, "structure": {"cell": {"a": 3.974, "c": 15.719}, "sites": [["Ca", "3a", 0, 0, 0], ["Ge", "6c", 0, 0, 0.2015]], "relaxed_in": "r²SCAN", "starting_structure": "a calculated one from the Materials Project", "slab": {"atoms": 18, "thickness_A": 15.7, "surface_cell": {"a": 3.97, "b": 6.88, "gamma": 90.0}}}, "ground_state": {"method": "r²SCAN", "program": "dft", "energy_above_hull_meV_per_atom": 0, "magnetic_order": "none"}, "notes_on_the_results": {"notes": ["The crystal has next to no gap, but the slab has one of 0.43 eV, and its Fermi level is taken at the middle of that. So its levels are unreliable, and aren't given as values.", "Another cut of this face gives 1.4 J/m², as the mean of its two sides."]}, "run_times": {"this_property": ["The learned potential PET-OMat, first guess at the structure, which DFT may not use (3 atoms): 17 s on 4 vCPUs (AMD EPYC).", "The learned potential PET-OMat, screening and relaxations of candidate slabs, 3 runs (at most 112 atoms): from 22 s (1 face) to 1.8 min (12 faces) on 16 vCPUs, summing to 2.6 min.", "r²SCAN relaxation in a fixed cell, 4 runs (cell with vacuum): from 10 s (9 atoms, 100 k-points, 4 steps) to 41 s (36 atoms, 25 k-points, 5 steps) on 16 vCPUs (AMD EPYC), summing to 1.7 min.", "r²SCAN single point, 5 runs: from 18 s (6 atoms, 1,456 k-points) to 50 s (36 atoms, 49 k-points, cell with vacuum) on 16 vCPUs (AMD EPYC), summing to 2.3 min.", "r²SCAN single point, 3 runs: from 22 s (9 atoms, 196 k-points, cell with vacuum) to 49 s (3 atoms, 3,920 k-points) on 4 vCPUs (AMD EPYC), summing to 93 s.", "r²SCAN single point with band energies (18 atoms, 112 k-points, bands at 26 k-points, cell with vacuum): 36 s on 16 vCPUs (AMD EPYC).", "Together these used 2.1 vCPU-hours.", "These runs were for 4 cuts of its faces together."]}}